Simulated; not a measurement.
{"formula": "La4TiSn8", "space_group": "Pmm2", "property": "orbital make-up of the electronic states", "method": {"name": "r²SCAN, with Löwdin's projections of the states", "program": "our DFT code", "known_error": "In our tests on 61 crystals, our DFT code and VASP agreed within 0.05 eV on a centre and 1 point on a share nine times in ten, but another choice of orbitals often changes a share by 10 to 60% of itself, and typically moves a centre by 0.1 eV, or by 0.3 for an early metal's d and 0.7 for a metal's p."}, "notes": ["Our DFT code projects the states on free atoms' orbitals, made orthogonal by Löwdin's method, and our own script averages over energy, so counts and shares are approximate.", "A shell's centre is the mean energy of the middle 80% of its filled states, over all its element's atoms, and its marks are the means around their 10% and 90% points. Its count includes its share of the bonds, so a formally empty shell has one too.", "Energies are from the Fermi level, and states are counted down to −12 eV, or −17 for La 5d, Ti 3d, Sn 5s and Sn 5p. A shell may have gaps between its marks, so its centre is a mean and needn't be a level. Weight in a distant band can pull a mark far out, and the centre too.", "Densities of states are of both spins, and are converged to about 5%, except beside narrow peaks and in dips. Those at the Fermi level are averaged over about 0.1 eV, so beside a steep edge they take in its tail.", "The rest of the states lies in shells that aren't named, such as most elements' outer s, or in no orbital, as between the atoms. Most metals' empty p shells aren't projected on, so their neighbours' counts and shares take in part of that weight.", "The d shell of La is wide enough to take in part of the neighbours' states, so its weight in the filled states and at the Fermi level can be too high.", "The f shell of La is empty in the free atom, so its count is mixed in from other states, and its weight in the filled states and at the Fermi level depends much on the projection.", "These states are calculated without spin–orbit coupling, which would split Sn 5p.", "The remaining notes are on the crystal's structure and ground state.", "r²SCAN can give a metal moments that are too large, or that the real one lacks, and can choose the wrong order."], "caution": "The crystal's structure or ground state is in some doubt; see the notes after the results.", "structure": {"cell": {"a": 4.493, "b": 4.68, "c": 18.03}, "sites": [["La", "1a", 0, 0, 0], ["La", "1b", 0, 0.5, 0.4855], ["La", "1c", 0.5, 0, 0.2007], ["La", "1d", 0.5, 0.5, 0.7006], ["Ti", "1a", 0, 0, 0.7798], ["Sn", "1a", 0, 0, 0.3473], ["Sn", "1a", 0, 0, 0.6298], ["Sn", "1b", 0, 0.5, 0.1558], ["Sn", "1b", 0, 0.5, 0.8612], ["Sn", "1c", 0.5, 0, 0.5236], ["Sn", "1c", 0.5, 0, 0.8663], ["Sn", "1d", 0.5, 0.5, 0.0485], ["Sn", "1d", 0.5, 0.5, 0.3395]], "relaxed_in": "r²SCAN", "starting_structure": "a calculated one from the Alexandria database"}, "values": {"filled_shells": {"La 5d": {"electrons_per_atom": 2.2, "centre_eV": -1.98, "lower_mark_eV": -6.7, "upper_mark_eV": -0.4}, "La 4f": {"electrons_per_atom": 0.1, "centre_eV": -1.26, "lower_mark_eV": -4.4, "upper_mark_eV": -0.2}, "Ti 3d": {"electrons_per_atom": 2.9, "centre_eV": -1.44, "lower_mark_eV": -4.1, "upper_mark_eV": -0.2}, "Sn 5s": {"electrons_per_atom": 1.4, "centre_eV": -7.09, "lower_mark_eV": -8.9, "upper_mark_eV": -3.8}, "Sn 5p": {"electrons_per_atom": 2.6, "centre_eV": -2.12, "lower_mark_eV": -5.6, "upper_mark_eV": -0.6}}, "states_at_the_fermi_level_per_eV_per_atom": 0.51, "mean_states_per_eV_per_atom_in_ranges_from_the_fermi_level": {"−1.5 to 0 eV": 0.75, "−0.3 to 0 eV": 0.52, "0 to 0.3 eV": 0.53, "0 to 1.5 eV": 0.68}, "shares_at_the_fermi_level_percent": {"Sn 5p": 38, "La 5d": 29, "Ti 3d": 21, "La 4f": 5, "Sn 5s": 4, "the rest": 4}, "states_at_the_fermi_level_per_eV_per_atom_of_its_element": {"La 5d": 0.48, "La 4f": 0.089, "Ti 3d": 1.35, "Sn 5s": 0.029, "Sn 5p": 0.31}}, "ground_state": {"method": "r²SCAN", "program": "our DFT code", "energy_above_hull_meV_per_atom": 77, "magnetic_order": "antiferromagnetic", "kind_of_order_is_decided_in_this_method": false}, "notes_on_the_results": {"notes": ["Within 1.5 eV of the Fermi level the density of states, per eV and atom and averaged over about 0.1 eV, is highest (1.10) at the upper end of that range. Within 1.5 eV of the Fermi level it is lowest (0.49) at −0.10 eV.", "The remaining notes are on the crystal's structure and ground state.", "The magnetic order is undecided, since the lowest states are too close to rank with confidence."]}, "run_times": {"this_property": ["Our DFT code, r²SCAN single point with density of states (26 atoms, 192 k-points, 630-point k-mesh for the density of states, spin-polarised): 40 min on 16 vCPUs (Intel Xeon)."]}}